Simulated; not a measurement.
{"formula": "AgCuCdSiTe4", "space_group": "I-4", "property": "point defect", "of": {"defect": "interstitial H"}, "method": {"name": "r²SCAN+rVV10 supercell at one k-point, searched from several starting structures in PBEsol, corrected for its size, and set against HSE06's band edges", "program": "VASP 6.6.1, with our DFT code for the band edges and the permittivity, and pydefect 0.10.1 for the correction", "known_error": "Hydrogen's levels were 0.07 eV from measured ones on average in eight semiconductors; formation energies were 0.5 eV off for Schottky and Frenkel pairs, nearly all in halides, and a like calculation of neutral oxygen vacancies was 0.8 eV off."}, "notes": ["Charges from +1 to −1 were calculated, in a supercell of 48 atoms whose images lie 11.5 Å apart. There, at one mean-value k-point, away from Γ, VASP relaxed eleven defect structures with PBEsol, and then, with r²SCAN+rVV10, the best at each charge that the defect held. A relaxation stops, often at its first step in the second functional, once it is predicted to gain under 4 meV more in the first or 8 meV in the second, and that gain is counted. One that runs out of steps may have up to 50 meV left. The size correction (after Kumagai and Oba) uses a static permittivity of 11.9 to 12.7 by axis.", "H₂ is taken as no richer than at 1000 K and 1 bar, and all else is at 0 K.", "Only its likeliest places were calculated, so a lower one may have been missed. Only the nearest neighbours are listed, so longer bonds may be left out.", "The remaining notes are on the crystal's structure and ground state.", "r²SCAN+rVV10 puts Cu's and Ag's filled d levels too high, so such a compound's gap is typically 0.6 to 1.1 eV too narrow, and can close.", "With spin–orbit coupling a gap in r²SCAN+rVV10 is usually too narrow, so it needn't be nearer the real one than the gap without."], "values": {"host_band_gap_eV": 1.16, "stable_charges": [1, -1], "transition_levels": [{"charges": "+1/-1", "above_valence_band_eV": 0.45, "below_conduction_band_eV": 0.72}], "formation_energy_with_fermi_level_at_valence_band_top_eV": {"+1": 1.26, "-1": 2.16}, "formation_energy_with_fermi_level_in_mid_gap_eV": 1.57, "growth_for_these_energies": {"favours_the_defect": "most", "chemical_potentials_from_elements_at_0_K_eV": {"H": -0.71}, "in_equilibrium_with": ["H₂ gas at 1000 K and 1 bar"]}}, "structure": {"cell": {"a": 6.231, "c": 12.021}, "sites": [["Ag", "2a", 0, 0, 0], ["Cu", "2b", 0, 0, 0.5], ["Cd", "2c", 0, 0.5, 0.25], ["Si", "2d", 0, 0.5, 0.75], ["Te", "8g", 0.2151, 0.2581, 0.6214]], "relaxed_in": "r²SCAN+rVV10", "starting_structure": "a calculated one from the Open Quantum Materials Database"}, "ground_state": {"method": "r²SCAN+rVV10", "program": "our DFT code", "energy_above_hull_meV_per_atom": 12, "magnetic_order": "none"}, "notes_on_the_results": {"notes": ["Aligned by the mean electrostatic potential, HSE06's valence-band top lies 0.37 eV below r²SCAN+rVV10's, and its conduction-band bottom 0.15 eV above r²SCAN+rVV10's, whose gap is 0.64 eV with the supercell's settings. These values leave out spin–orbit coupling, which narrows the ground state's gap by 0.18 eV. Unless it is said below, a deep level stays put while those edges move, so its depth changes by that edge's shift.", "The level (+1/−1) takes more than one electron at once (negative U), and there the charge 0 lies 0.41 eV higher by a hydrogen-like estimate.", "At a charge of +1, it has 1 Te at 1.75 Å and 1 Ag at 1.92 Å. At a charge of −1, it has 1 Si at 1.48 Å, and one Si atom has moved 0.9 Å towards it."]}, "run_times": {"this_property": ["Our DFT code, r²SCAN single point, 2 runs (8 atoms): 13 s (36 k-points) and 16 s (200 k-points) on 4 vCPUs.", "Our DFT code, r²SCAN single point with band energies, 3 runs (8 atoms): from 21 s (5×5×5 k-mesh, bands at 3 k-points) to 62 s (5×5×5 k-mesh, bands at 87 k-points) on 4 vCPUs (Intel Xeon), summing to 1.8 min.", "Our DFT code, HSE06 single point with band energies (8 atoms, 75 k-points, bands at 1 k-point): 65 s on 16 vCPUs (AMD EPYC).", "Our DFT code, HSE06 single point (8 atoms, 75 k-points): 52 s on 16 vCPUs (AMD EPYC).", "Our DFT code, r²SCAN DFPT Γ-point phonons, permittivity and Born charges with their ground state (8 atoms, 200 k-points, further k-points of its own for the field's response): 1.9 min on 16 vCPUs (AMD EPYC).", "pydefect, finite-size charge corrections, 11 runs: 2 to 3 s each on 4 vCPUs, summing to 26 s.", "Its runs, timed or not, include those on the perfect crystal, and any on an element, but not those behind its hull of competing phases."]}}